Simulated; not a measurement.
{"formula": "Nb3Rh2Ir3", "space_group": "Immm", "property": "magnetic ground state among collinear orders", "method": {"name": "r²SCAN", "program": "dft", "known_error": "On metals with no moment on V to Ni or in an f shell in our tests, it told rightly whether a magnet has a net moment or is an antiferromagnet in 4 of 7, gave moments to 7 of 18 that have no magnetic order, and made weak magnets' moments several times too large. Its competing phases and elements may have used any of our builds. Put on one zero, their energies agreed within 0.13 meV per atom in nine of ten, but about one magnetic run in fifty ended in another state."}, "notes": ["The moments are spins alone, and a site's is that within a sphere whose radius is about 0.4 of its atom's shortest bond.", "A label such as Nb1 counts that element's sites, in the structure's order.", "The values with spin–orbit coupling rest on a further run, with no atom moved and the spins started along c. All the others leave it out."], "caution": "Some of these results are doubtful; see the notes after them.", "values": {"magnetic_order": "antiferromagnetic", "kind_of_order_is_decided_in_this_method": false, "net_moment_μB_per_formula_unit": 0.0, "site_moments_μB": {"Nb1": [0.24, -0.24]}, "with_spin_orbit": {"sizes_of_spin_moments_μB": {"Nb": {"from": 0.0, "to": 0.21}}}, "without_it_on_the_same_k_points": {"sizes_of_spin_moments_μB": {"Nb": {"from": 0.0, "to": 0.23}}}, "list_of_orders": [{"order": "the ground state's order (spins opposed in none of the Nb1–Nb1 pairs at 3.86 Å and all at 3.94 Å)", "energy_meV_per_magnetic_atom": -1.0}, {"order": "parallel spins", "energy_meV_per_magnetic_atom": 0}, {"order": "spins opposed in all of the Nb1–Nb1 pairs at 3.86 Å and all at 3.94 Å", "energy_meV_per_magnetic_atom": 2.0}, {"order": "spins opposed in all of the Nb1–Nb1 pairs at 3.86 Å and none at 3.94 Å", "energy_meV_per_magnetic_atom": 2.1}]}, "structure": {"cell": {"a": 3.851, "b": 3.937, "c": 16.162}, "sites": [["Nb", "2a", 0, 0, 0], ["Nb", "4j", 0.5, 0, 0.3663], ["Rh", "4i", 0, 0, 0.25], ["Ir", "2c", 0.5, 0.5, 0], ["Ir", "4j", 0.5, 0, 0.1259]], "relaxed_in": "r²SCAN", "starting_structure": "a calculated one from the Alexandria database"}, "ground_state": {"method": "r²SCAN", "program": "dft", "energy_above_hull_meV_per_atom": 62}, "notes_on_the_results": {"notes": ["By their coarse meshes of k-points, the list's energies can be several meV off.", "The magnetic order is undecided, since the lowest states are too close to rank with confidence. One of them has a net moment of 0.6 μB per formula unit, and the values are for another. Spins are parallel out to 3.85 Å, and opposed in all of the Nb1–Nb1 pairs at 3.94 Å and in all at 5.51 Å. The spins form alternating (011) layers, 3.8 Å apart. DFT often gives a metal weak moments that the real one lacks, so this one's may not be real.", "This is the lowest state found from six collinear starts. The list's distances and energies, per magnetic atom, are from rougher runs with fewer k-points, on the structure relaxed from parallel spins. With the two compared states relaxed and with the full k-points, this state lies 1.3 meV per magnetic atom below parallel spins. The list leaves out the state without moments, which lies at +6.4. The atoms that count as magnetic here are 1/3 of the Nb."]}}